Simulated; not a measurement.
{"formula": "Pt5Cu4Al", "space_group": "P4/mmm", "property": "electric field gradients and quadrupole couplings", "method": {"name": "r²SCAN", "program": "our DFT code", "known_error": "In our tests on 74 crystals, 83 quadrupole couplings of various elements lay typically 10% from the measured ones, and within 25% four times in five, though small ones can be far off."}, "notes": ["The gradients are for atoms at rest. Vzz is the tensor's principal value of largest size. A coupling is the size of eQVzz/h, for the isotope's tabulated quadrupole moment Q (Stone, IAEA, INDC(NDS)-0833, 2021). A site's number counts its element's sites in the structure's order. The gradients are calculated with harder PAW data than usual, which can change the gradients at elements other than Pt by about a tenth.", "Spin–orbit coupling is left out, which can move the gradients at and beside Pt. In our tests it moved some heavy elements' by next to nothing, and Bi's in Bi₂Se₃ by over half."], "caution": "Some of these results are doubtful; see the notes after them.", "structure": {"cell": {"a": 3.04, "c": 14.63}, "sites": [["Pt", "1a", 0, 0, 0], ["Pt", "2g", 0, 0, 0.1994], ["Pt", "2g", 0, 0, 0.4008], ["Cu", "2h", 0.5, 0.5, 0.0992], ["Cu", "2h", 0.5, 0.5, 0.2957], ["Al", "1d", 0.5, 0.5, 0.5]], "relaxed_in": "r²SCAN", "starting_structure": "a calculated one from the Alexandria database"}, "values": {"sites": {"Cu1": {"Vzz_1e21_V_per_m2": 0.04, "asymmetry": 0.0, "isotope": "63Cu", "quadrupole_coupling_size_MHz": 0.231, "highest_NQR_line_MHz": 0.115}, "Cu2": {"Vzz_1e21_V_per_m2": 1.07, "asymmetry": 0.0, "isotope": "63Cu", "quadrupole_coupling_size_MHz": 5.68, "highest_NQR_line_MHz": 2.84}, "Al": {"Vzz_1e21_V_per_m2": 0.03}}}, "ground_state": {"method": "r²SCAN", "program": "our DFT code", "energy_above_hull_meV_per_atom": 48, "magnetic_order": "none"}, "notes_on_the_results": {"notes": ["At Pt2, a coarser mesh of k-points changes the gradient by 22%.", "By Löwdin's projections, Pt1's d orbitals hold 9.22 electrons, and dxy + dx²−y² − (dxz + dyz)/2 − dz² is +0.02, with z along the axis of Vzz; Pt2's d orbitals hold 9.22 electrons, and dxy + dx²−y² − (dxz + dyz)/2 − dz² is +0.03, with z along the axis of Vzz; Pt3's d orbitals hold 9.14 electrons, and dxy + dx²−y² − (dxz + dyz)/2 − dz² is +0.02, with z along the axis of Vzz. These counts move charge from anions to cations, so they compare only between sites with like neighbours, and to about 0.03 electron. A positive imbalance makes Vzz more positive, but uneven p orbitals, which aren't counted, often outweigh it.", "The gradient at Pt1, Pt2 and Pt3 is what is left of large parts that cancel. In our repeats of gradients over 0.3 × 10²¹ V/m² that passed our other checks, our DFT code's and VASP's sizes differed by over a quarter at 3 of 36 sites of Pd and 12 of 55 of Pt.", "At Cu1, Cu2 and Al, a coarser mesh of k-points may change the gradient by up to a quarter, or by 0.04 × 10²¹ V/m² where it is small.", "At Al the asymmetry comes out as 0.00, and 27Al's coupling and highest NQR line as 0.111 and 0.033 MHz. Only Vzz is given as a value, and it shows only that the gradient is near zero, since in a metal so small a one may be mostly the k-mesh's noise."]}, "run_times": {"this_property": ["Our DFT code, r²SCAN single point with electric field gradients (10 atoms, 2,888 k-points, 800 eV cutoff): 47 s on 16 vCPUs (AMD EPYC).", "Our DFT code, r²SCAN single point with electric field gradients (10 atoms, 1,350 k-points, 800 eV cutoff): 74 s on 4 vCPUs (AMD EPYC).", "Our DFT code, r²SCAN single point (10 atoms, 676 k-points): 23 s on 4 vCPUs (AMD EPYC).", "Together these used 19 vCPU-minutes."]}}